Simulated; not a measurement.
{"formula": "Ac(CN2)Br", "space_group": "P2_1/m", "property": "relaxed structure and formation energy", "method": {"name": "r²SCAN", "program": "dft", "known_error": "On compounds other than oxides and halides in our tests, it missed measured formation enthalpies by 0.06 eV per atom and volumes by 1.6% on average."}, "notes": ["A learned potential took the relaxation's first steps, and DFT finished it. No distortion of lower symmetry was looked for, except any that an order of spins or orbitals brings, so the crystal may be unstable against one.", "The values with spin–orbit coupling rest on a further run, with no atom moved. All the others leave it out.", "The hull is built from a list of measured and predicted phases of these elements, in the same method. Most of those were relaxed by a learned potential and then loosely by DFT, which in a few left the potential's cell as it was.", "A label such as N1 counts that element's sites, in the structure's order.", "Our list of phases has no other structure of this formula, so none was compared.", "Actinium has no stable isotope, so this crystal is radioactive.", "The gap in r²SCAN is typically 20 to 30% too narrow, by our tests."], "values": {"formation_energy_eV_per_atom": -1.373, "energy_above_hull_meV_per_atom": 0, "cohesive_energy_eV_per_atom": 5.78, "band_gap_eV": 4.23, "gap_is_direct": false, "least_direct_gap_eV": 4.54, "density_g_per_cm3": 6.25, "volume_Å3_per_atom": 18.43, "magnetic_order": "none", "formation_energy_with_spin_orbit_eV_per_atom": -1.368, "band_gap_with_spin_orbit_eV": 4.22, "least_direct_gap_with_spin_orbit_eV": 4.54, "dimensions_of_bonding": 3, "is_polar": false, "nearest_neighbours_Å": {"C–N": 1.21, "Ac–N": 2.67, "Ac–Br": 3.26}, "neighbours": {"Ac": "5 N (2 at 2.67, 1 at 2.71 and 2 at 2.75 Å) and 4 Br (1 at 3.26, 1 at 3.29 and 2 at 3.33 Å)", "C": "2 N at 1.21 and 1.24 Å (178° apart)", "N1": "1 C at 1.24 Å and 3 Ac (1 at 2.71 and 2 at 2.75 Å)", "N2": "1 C at 1.21 Å and 2 Ac at 2.67 Å", "Br": "4 Ac (1 at 3.26, 1 at 3.29 and 2 at 3.33 Å)"}, "shortest_distances_of_other_pairs_Å": {"Ac–C": 3.19}, "lowest_mixture_of_other_formulas": [{"formula": "Ac2(CN2)3", "space_group": "C2/m", "share_of_atoms": 0.733, "formation_energy_eV_per_atom": -0.928, "structure_is_by_analogy": true}, {"formula": "AcBr3", "space_group": "P6_3/m", "share_of_atoms": 0.267, "formation_energy_eV_per_atom": -2.4, "structure_is_from": "the Materials Project"}], "energy_above_that_mixture_meV_per_atom": -52}, "structure": {"cell": {"a": 5.477, "b": 4.245, "c": 8.043, "beta": 99.76}, "sites": [["Ac", "2e", 0.18, 0.25, 0.2248], ["C", "2e", 0.3458, 0.25, 0.8633], ["N", "2e", 0.1259, 0.25, 0.8831], ["N", "2e", 0.5628, 0.25, 0.8482], ["Br", "2e", 0.7404, 0.25, 0.4519]], "relaxed_in": "r²SCAN", "before_relaxation": {"source": "a calculated one from the Alexandria database", "space_group": "P2_1/m", "cell": {"a": 5.503, "b": 4.247, "c": 8.093, "beta": 99.74}, "sites": [["Ac", "2e", 0.1793, 0.25, 0.2252], ["C", "2e", 0.3462, 0.25, 0.8624], ["N", "2e", 0.1266, 0.25, 0.8844], ["N", "2e", 0.5628, 0.25, 0.8447], ["Br", "2e", 0.7411, 0.25, 0.4535]]}}, "notes_on_the_results": {"notes": ["Through its 5 N and 4 Br, Ac shares faces with 2 Ac, edges with 6 Ac, and corners with 2 Ac. That count leaves out C.", "The formation energy is relative to fcc Ac, graphite, N₂ molecules and solid Br₂.", "The relaxed crystal is itself among the listed phases, one from Alexandria.", "No moments survive from a start with parallel spins.", "The band gap is indirect, from the zone-boundary point k = (0.5, 0, −0.5) to Γ. The least direct gap lies at a point near k = (0, 0.2, 0). Here k is in the reciprocal axes of the conventional cell."]}, "run_times": {"relaxation_and_ground_state": ["The learned potential PET-MAD, first guess at the structure, which DFT may not use (10 atoms): 13 s on 4 vCPUs (AMD EPYC).", "r²SCAN single point, 3 runs (10 atoms): from 4 s (36 k-points) to 17 s (48 k-points, spin-polarised) on 4 vCPUs (AMD EPYC), summing to 34 s.", "r²SCAN relaxation (10 atoms, 48 k-points, 10 steps): 65 s on 4 vCPUs (Intel Xeon).", "r²SCAN single point with band energies (10 atoms, 48 k-points, bands at 124 k-points): 8 s on 16 vCPUs (AMD EPYC).", "r²SCAN single point with band energies, 2 runs (10 atoms, 48 k-points): 6 s (bands at 11 k-points) and 13 s (bands at 31 k-points) on 4 vCPUs.", "r²SCAN+SOC single point with band energies (10 atoms, 36 k-points, bands at 15 k-points): 16 s on 16 vCPUs (AMD EPYC).", "Together these used 15 vCPU-minutes."]}}